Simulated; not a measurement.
{"formula": "C8H10MnN12", "space_group": "P-1", "property": "refractive index and optical absorption", "method": {"name": "r²SCAN+rVV10 by independent particles, moved to HSE06's gap, without excitons, local fields, phonons or spin–orbit coupling", "program": "dft", "known_error": "We have no test on magnets, and in our tests on 54 other crystals with direct gaps over 1.2 eV, it missed the refractive index measured below the gap by 3% on average."}, "notes": ["In a magnet one shift for all transitions is crude, and those within an ion's own shell, which colour many such crystals, are missing. Local fields would lower the index and the absorption most for light polarised perpendicular to its chains.", "The onsets share the error of HSE06's gap. We have no test on such magnets, and in our tests on 44 magnetic insulators of 3d metals HSE06 missed the measured gap by 0.7 eV on average.", "Coordinates of k are in the reciprocal axes of the conventional cell.", "The remaining notes are on the crystal's structure and ground state.", "r²SCAN makes azides too stable beside N₂. So an azide can seem stable though the real one would release energy by giving off N₂.", "Without a U, the gap in r²SCAN+rVV10 of a compound with moments on an open d shell can be several times too narrow.", "r²SCAN+rVV10 can choose the wrong magnetic order, or give one to a crystal that really has none."], "caution": "Some of these results are doubtful; see the notes after them.", "structure": {"cell": {"a": 3.43, "b": 7.633, "c": 12.36, "alpha": 102.11, "beta": 97.06, "gamma": 97.99}, "sites": [["Mn", "1a", 0, 0, 0], ["C", "2i", 0.0245, 0.2989, 0.2138], ["C", "2i", 0.0487, 0.3871, 0.3281], ["C", "2i", 0.1853, 0.0431, 0.265], ["C", "2i", 0.2115, 0.1305, 0.376], ["N", "2i", 0.02, 0.4411, 0.6434], ["N", "2i", 0.0908, 0.1308, 0.1838], ["N", "2i", 0.1444, 0.3001, 0.4088], ["N", "2i", 0.4597, 0.8297, 0.0286], ["N", "2i", 0.4654, 0.3858, 0.8628], ["N", "2i", 0.4952, 0.7194, 0.0837], ["H", "2i", 0.0549, 0.6317, 0.8515], ["H", "2i", 0.07, 0.3938, 0.5632], ["H", "2i", 0.1601, 0.3931, 0.7053], ["H", "2i", 0.2396, 0.9051, 0.2404], ["H", "2i", 0.2883, 0.061, 0.4419]], "relaxed_in": "r²SCAN+rVV10", "starting_structure": "a measured one from the Crystallography Open Database"}, "values": {"refractive_index_at_long_wavelengths": 1.84, "electronic_permittivity": 3.38, "refractive_index_at_589_nm": 1.89, "refractive_index_at_589_nm_by_polarisation": {"nearly perpendicular to the bc plane": 1.54, "at 34° from c": 1.81, "at 23° from b": 2.26}, "birefringence_at_long_wavelengths": 0.64, "birefringence_at_589_nm": 0.714, "abbe_number": null, "onset_of_direct_absorption_at_1_per_μm_eV": 3.49, "onset_above_band_gap_eV": 1.02, "onset_of_direct_absorption_at_10_per_μm_eV": 4.38, "direct_absorption_at_589_nm_per_μm": 0, "efficiency_of_an_ideal_solar_cell_0.5_μm_thick_by_direct_absorption_percent": 1.6}, "ground_state": {"method": "r²SCAN+rVV10", "program": "dft", "energy_above_hull_meV_per_atom": 242, "magnetic_order": "ferromagnetic", "kind_of_order_is_decided_in_this_method": false}, "notes_on_the_results": {"notes": ["Every transition is moved up by 1.42 eV, which makes the least direct gap 3.03 eV, as in HSE06. The band gap in HSE06 is 2.48 eV, and without a phonon or the flip of a spin nothing is absorbed between the two.", "The transition across r²SCAN+rVV10's least direct gap, at the zone-boundary point k = (0.5, 0, 0), is weak: its Kane energy 2|p|²/m is 0.04 eV, as a mean over polarisations. The first transition at that point whose mean Kane energy is 1 eV or more lies 1.40 eV higher.", "Direct absorption that is under 1 per μm, but can still matter in a thick piece, begins at the least direct gap of 3.03 eV.", "Some polarisation reaches 1 per μm at 3.06 eV, but from 3.85 to 4.16 eV none does, and only at 4.52 eV do they all. The first polarisation lies at 29° from b and the last at 28° from a, 80° apart. In between, the strongest absorption falls back to 0.00 per μm, at 4.02 eV.", "Up to 10 eV, the mean ε₂, smoothed, has 6 peaks, of which the lowest in energy and the most prominent are 0.18 at 3.6 eV, 3.6 at 4.7 eV, 5.4 at 6.2 eV and 4.2 at 8.3 eV.", "The mean index rises by 0.0451 from 656 to 486 nm, for an Abbe number of 19.8, which doesn't count, since with the flip of a spin the crystal could absorb some of that light across its band gap.", "Sunlight (AM1.5G) offers 6.5 mA/cm² above the band gap of 2.48 eV, of which a film 500 nm thick on a mirror, with no reflection at its front, absorbs 0.8 by direct transitions. With only the radiative loss of a perfect absorber with that gap, a film's efficiency would be 1.6%.", "A weaker band lies below the main absorption, and the onset at 1 per μm may be either's.", "The remaining notes are on the crystal's structure and ground state.", "The magnetic order is undecided, since the lowest states are too close to rank with confidence."]}, "run_times": {"this_property": ["HSE06 single point with band energies (31 atoms, 30 k-points, bands at 8 k-points, spin-polarised): 68 s on 16 vCPUs (AMD EPYC).", "r²SCAN+rVV10 single point with independent-particle optics, 2 runs (31 atoms, 144 k-points, spin-polarised): 62 s (1 k-point for the optics, 46 empty bands) and 13 min (81 empty bands) on 16 vCPUs (AMD EPYC).", "Together these used 4.1 vCPU-hours."]}}